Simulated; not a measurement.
{"formula": "Rb2IrF6", "space_group": "P-3m1", "property": "band gap and magnetic moments under pressure", "method": {"name": "r²SCAN, from cells of slightly less and more volume with the shape and atoms relaxed, at 0 K", "program": "The DFT code (and the DFT code for the ground state's spin–orbit coupling)", "known_error": "In our tests of r²SCAN on nine mostly stiff crystals without moments, the gap's dE/d ln V was on average 1.0 eV from the measured one and its dE/dP 7 meV per GPa, though a soft crystal's error per GPa can be many times that, and those tests say nothing of a magnet's slopes."}, "notes": ["The slopes leave out spin–orbit coupling, which can change them.", "The remaining notes are on the crystal's structure and ground state.", "The magnetic orders were compared without spin–orbit coupling, which is strong on Ir, and can change which is lowest.", "r²SCAN can choose the wrong magnetic order, or give one to a crystal that really has none."], "caution": "Some of these results are doubtful; see the notes after them.", "structure": {"cell": {"a": 5.952, "c": 4.767}, "sites": [["Rb", "2d", "1/3", "2/3", 0.2887], ["Ir", "1a", 0, 0, 0], ["F", "6i", 0.1581, 0.8419, 0.7756]], "relaxed_in": "r²SCAN", "starting_structure": "a measured one from the Crystallography Open Database"}, "values": {"gap_slope_with_pressure_meV_per_GPa": -11.3, "gap_slope_with_log_volume_eV": 0.33, "least_direct_gap_slope_with_log_volume_eV": 0.19, "log_moment_slope_with_log_volume": 0.03, "hydrostatic_bulk_modulus_GPa": 29.4}, "ground_state": {"method": "r²SCAN", "program": "The DFT code, and the DFT code for spin–orbit coupling, in r²SCAN's locally collinear form", "energy_above_hull_meV_per_atom": 0, "band_gap_eV": 0.55, "band_gap_with_spin_orbit_eV": 0.79, "magnetic_order": "antiferromagnetic"}, "notes_on_the_results": {"notes": ["With 2% less and more volume (steps of 0.02 in ln V), and the shape and atoms relaxed, in the same magnetic order, the pressure changes by +0.63 and −0.55 GPa, which is a bulk modulus of 29.4 GPa. Each 1% of volume changes a by 0.27% and c by 0.45%.", "The r²SCAN gap changes by −7 meV when squeezed and by +7 meV when stretched, so dE/d ln V is 0.33 eV and dE/dP is −11.3 meV per GPa.", "The least direct gap changes by −4 meV when squeezed and by +4 meV when stretched, so its dE/d ln V is 0.19 eV and its dE/dP is −6.4 meV per GPa.", "The integral of the spin density's size, which is 0.12 μB per atom, changes by −0.06% when squeezed and by +0.06% when stretched, so d ln m/d ln V is 0.03.", "A slope of under 1 eV in the volume is within the method's error, so even its sign is unsure.", "The remaining notes are on the crystal's structure and ground state.", "Learned potentials relaxed some other structures of this formula and put them higher, and DFT didn't calculate them, so one may still be lower.", "Without a U, the gap in r²SCAN of a compound with moments on an open d shell can be several times too narrow.", "Spin–orbit coupling takes the ground state's largest spin moment from 0.53 to 0.05 μB.", "The two runs' gaps are 0.81 eV with the coupling and 0.57 eV without it, and the gap that is given adds that change to the ground state's own.", "With spin–orbit coupling, Ir's spin density can point many ways within each atom, and r²SCAN has no unique form for that. The run with it takes the locally collinear form, which follows the spin's direction at each point. The gap and Ir's spin can depend strongly on that choice, and on the code. The projected form, which is the DFT code's default and takes only the spin along one axis, tends to give narrower gaps, and the multicollinear form wider ones. None is known to be the most accurate."]}, "run_times": {"this_property": ["r²SCAN relaxation in a fixed cell, 5 runs (18 atoms, 196 k-points, spin-polarised): from 12 s (1 step) to 20 s (4 steps) on 16 vCPUs (AMD EPYC), summing to 78 s.", "r²SCAN single point with band energies, 3 runs (18 atoms, 196 k-points, bands at 44 k-points, spin-polarised): 12 to 15 s each on 16 vCPUs (AMD EPYC), summing to 42 s.", "Together these used 32 vCPU-minutes."]}}